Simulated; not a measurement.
{"film": "amorphous In–Ga–Zn oxide (In:Ga:Zn = 1:1:4)", "defect": "none", "method": "Plane-wave PAW DFT in VASP 6.6.1, with the potentials In_d, Ga_d_GW, Zn, O and H, at 450 eV, in a periodic amorphous cell of about 72 metal atoms, made self-consistent at the one k-point (¼, ¼, ¼). Each run begins with a rough one in PBEsol, which in a charged cell gives a BRMIX warning, as it starts from neutral atoms. Every run is a single point at a structure that r²SCAN relaxed in our DFT code, in a cell that a learned potential had quenched. r²SCAN and LAK are meta-GGAs, and HSE06 is a screened hybrid. A quadrupole coupling, as NMR sees it, is C_Q = eQV_zz/h, where V_zz is the largest principal value in size of the electric field gradient at the nucleus, with the atoms at rest and no spin. η is that tensor's asymmetry, from 0 to 1, and near 1 the sign of C_Q means little. Q is 2.85783 for ²H, −25.58 for ¹⁷O, 772 for ¹¹⁵In, 107 for ⁷¹Ga and 122 for ⁶⁷Zn, in mb (Pyykkö, Mol. Phys. 116, 1328, 2018), the last good to 8%. The cores are frozen, so their polarisation is left out. Semicore r²SCAN frees the s and p shells under the metals' d shells, with their _sv_GW potentials at 520 eV. In, Ga and Zn count as bonded to O within 2.65, 2.35 and 2.5 Å, and to H within 2.45, 2.2 and 2.25, and H to O within 1.3.", "film's_making": "The film is modelled by 6 cubic, periodic and stoichiometric cells of 156 atoms, with no surface and no hydrogen of their own. A learned potential cooled each from a melt, at 10 K/ps from 1,900 to 700 K, at no pressure. 2 more of this film's cells were dropped for beginning to crystallise. r²SCAN relaxed the cells to zero pressure, though a cube keeps a shear stress of about 1 GPa, and aged them: it put a vacancy (neutral, and +2) or a proton at each O, or a hydride beside each metal atom, relaxed, undid that and relaxed again, and kept any form that was over 0.04 eV lower with no O–O or metal–metal bond. A wider search can still find lower ones. A sputtered or ALD film isn't made so, and its structure may differ.", "known_errors": "Against PySCF's r²SCAN with all electrons in 11 small molecules, the gradients at In, Ga and Zn were on average 10 to 12% too small with the usual potentials, and 2 to 4% with semicore ones, which free the next s and p shells. With either they were about 4% too small at O, and 3% too large at H. In four cells of amorphous InGaZnO₄, semicore potentials raised In's by 10%, Ga's by 9% and Zn's by 4%. No value here is corrected for that. In five defects' cells with the usual potentials, a cutoff of 600 eV or four k-points moved an element's in r²SCAN by under 1% on average. No larger cell was tried, and no second code has repeated a film.", "lab_check": "Against seven measured couplings of Zn, Ga and O in crystalline oxides and hydroxides, r²SCAN's median miss was 20%, which misses our bar of 15%, LAK's 20% and HSE06's 18%. r²SCAN's were 20 to 26% too small at three Ga, 43% at the one Zn, and up to 17% too large at three O. With semicore potentials, which we tried afterwards, its median miss was 18%. We found none at In or H, or in a film.", "series": "Quadrupole couplings: perfect cells of amorphous In–Ga–Zn oxide (In:Ga:Zn = 1:1:4)", "cell": {"name": "cell 6", "atoms": "In12 Ga12 Zn48 O84", "side_Å": 12.51, "film's_density_g/cm³": 5.7}, "¹¹⁵In": {"columns": "the atom (and its neighbours), its shortest and longest bonds in Å, C_Q in MHz in r²SCAN, LAK, HSE06 and semicore r²SCAN, and η in r²SCAN", "rows": ["0 (6 O) 2.09 2.52 251 249 265 264 0.91", "1 (5 O) 2.07 2.28 -276 -274 -292 -293 0.30", "2 (6 O) 2.10 2.48 358 355 377 387 0.49", "3 (5 O) 2.10 2.24 -101 -99 -107 -117 0.78", "4 (6 O) 2.14 2.52 192 190 203 219 0.49", "5 (5 O) 2.04 2.25 -268 -266 -285 289 0.97", "6 (5 O) 2.06 2.27 -307 -305 -323 -316 0.40", "7 (5 O) 2.08 2.28 179 177 188 196 0.81", "8 (5 O) 2.03 2.48 -271 -269 -286 -287 0.09", "9 (4 O) 2.01 2.17 280 276 297 317 0.42", "10 (5 O) 2.08 2.27 -174 -172 -184 -195 0.26", "11 (6 O) 2.10 2.37 166 164 176 186 0.76"], "mean_size_of_C_Q_MHz": {"all": {"r²SCAN": 235, "LAK": 233, "HSE06": 249, "semicore r²SCAN": 256}, "the 7 with 5 O": {"r²SCAN": 225, "LAK": 223, "HSE06": 238, "semicore r²SCAN": 242}, "the 4 with 6 O": {"r²SCAN": 242, "LAK": 240, "HSE06": 255, "semicore r²SCAN": 264}}}, "⁷¹Ga": {"columns": "the atom (and its neighbours), its shortest and longest bonds in Å, C_Q in MHz in r²SCAN, LAK, HSE06 and semicore r²SCAN, and η in r²SCAN", "rows": ["12 (5 O) 1.88 2.10 -7.2 -7.3 -7.6 -8.0 0.54", "13 (4 O) 1.84 1.90 16.4 16.2 16.9 18.0 0.63", "14 (4 O) 1.84 1.88 15.1 15.1 15.7 16.6 0.36", "15 (4 O) 1.85 1.87 -9.8 -9.7 -10.3 -11.0 0.47", "16 (4 O) 1.82 1.91 14.6 14.6 15.3 15.9 0.59", "17 (5 O) 1.87 2.15 11.6 11.9 12.1 12.1 0.36", "18 (4 O) 1.79 1.94 -28.9 -29.0 -30.4 -31.7 0.49", "19 (4 O) 1.84 1.88 9.9 9.9 10.3 11.3 0.83", "20 (4 O) 1.81 1.87 11.5 11.4 12.1 13.0 0.60", "21 (5 O) 1.82 2.10 -22.5 -22.7 -23.4 -24.7 0.60", "22 (4 O) 1.81 1.85 14.7 14.8 15.5 16.1 0.27", "23 (4 O) 1.83 1.90 11.2 11.2 11.8 12.3 0.52"], "mean_size_of_C_Q_MHz": {"all": {"r²SCAN": 14.4, "LAK": 14.5, "HSE06": 15.1, "semicore r²SCAN": 15.9}, "the 9 with 4 O": {"r²SCAN": 14.7, "LAK": 14.7, "HSE06": 15.4, "semicore r²SCAN": 16.2}, "the 3 with 5 O": {"r²SCAN": 13.8, "LAK": 14.0, "HSE06": 14.4, "semicore r²SCAN": 14.9}}}, "⁶⁷Zn": {"columns": "the atom (and its neighbours), its shortest and longest bonds in Å, C_Q in MHz in r²SCAN, LAK, HSE06 and semicore r²SCAN, and η in r²SCAN", "rows": ["24 (4 O) 1.86 2.12 -27.4 -27.7 -28.6 -27.9 0.43", "25 (4 O) 1.96 2.07 13.3 13.7 13.6 13.7 0.24", "26 (4 O) 1.91 2.07 21.3 21.7 21.7 21.4 0.42", "27 (4 O) 1.93 1.98 11.6 11.8 11.7 12.2 0.41", "28 (4 O) 1.88 2.00 -17.3 -17.5 -18.2 -18.2 0.46", "29 (4 O) 1.89 2.03 -18.6 -18.9 -19.6 -19.1 0.78", "30 (4 O) 1.96 2.10 17.6 18.0 17.9 18.1 0.47", "31 (4 O) 1.93 2.01 15.2 15.6 15.5 15.4 0.81", "32 (4 O) 1.93 2.09 15.9 16.5 16.7 16.5 0.82", "33 (4 O) 1.89 2.35 34.6 35.3 35.5 35.9 0.75", "34 (4 O) 1.92 2.06 17.9 18.3 18.3 18.4 0.70", "35 (5 O) 1.97 2.41 16.8 17.3 17.1 17.4 0.35", "36 (4 O) 1.88 1.99 -16.6 -16.8 -17.5 -16.9 0.13", "37 (4 O) 1.96 2.00 -18.7 -19.1 -19.6 -20.2 0.59", "38 (4 O) 1.90 2.05 -24.0 -24.2 -25.2 -25.5 0.36", "39 (4 O) 1.91 2.09 22.9 23.3 23.5 22.8 0.43", "40 (4 O) 1.86 2.07 24.1 24.5 24.7 24.1 0.80", "41 (4 O) 1.91 2.14 -21.7 -22.0 -22.7 -22.1 0.72", "42 (4 O) 1.91 2.08 22.3 22.8 22.8 23.1 0.31", "43 (4 O) 1.90 2.15 -30.1 -30.5 -31.5 -30.6 0.76", "44 (4 O) 1.92 2.03 18.2 18.5 18.6 18.7 0.05", "45 (4 O) 1.92 2.08 20.8 21.1 21.4 21.0 0.77", "46 (4 O) 1.97 2.09 14.9 15.3 15.2 15.8 0.83", "47 (4 O) 1.93 2.09 -19.6 -19.9 -20.4 -20.6 0.83", "48 (4 O) 1.90 1.99 -13.7 -13.9 -14.2 -14.4 0.99", "49 (4 O) 1.92 2.05 20.3 20.6 20.7 21.2 0.62", "50 (4 O) 1.95 2.03 -5.8 -6.1 -6.1 -6.3 0.76", "51 (5 O) 1.91 2.19 22.1 22.6 22.5 22.0 0.92", "52 (4 O) 1.89 2.07 22.4 22.8 -23.4 -23.0 0.99", "53 (5 O) 1.97 2.48 -18.1 -18.5 -19.0 -19.3 0.18", "54 (4 O) 1.99 2.08 10.7 11.0 11.0 11.3 0.77", "55 (4 O) 1.95 1.99 13.6 13.9 13.8 14.0 0.34", "56 (4 O) 1.90 2.09 40.8 41.5 41.0 42.8 0.11", "57 (5 O) 1.99 2.25 -11.4 -11.7 -11.6 -12.3 0.54", "58 (5 O) 1.91 2.46 21.1 21.4 21.3 21.7 0.58", "59 (4 O) 1.99 2.06 -14.9 -15.2 -15.6 -16.3 0.43", "60 (4 O) 1.94 2.02 -12.0 -12.2 -12.3 12.4 0.99", "61 (4 O) 1.94 2.02 23.5 24.0 23.7 24.6 0.20", "62 (4 O) 1.99 2.05 34.7 35.3 34.8 37.2 0.26", "63 (4 O) 1.93 2.13 28.8 29.4 29.3 30.4 0.26", "64 (4 O) 1.92 2.14 21.6 22.0 22.2 22.1 0.50", "65 (4 O) 1.92 1.99 14.2 14.6 14.5 14.7 0.43", "66 (4 O) 1.93 1.99 11.9 12.0 12.0 12.1 0.88", "67 (4 O) 1.91 2.02 -19.4 -19.7 -20.4 -20.1 0.91", "68 (4 O) 1.95 2.07 12.6 12.9 13.0 -12.7 0.94", "69 (4 O) 1.93 2.02 11.8 12.0 12.1 12.5 0.77", "70 (4 O) 1.91 2.09 22.8 23.3 23.4 23.3 0.21", "71 (4 O) 1.93 1.97 6.6 6.8 6.7 7.3 0.84"], "mean_size_of_C_Q_MHz": {"all": {"r²SCAN": 19.1, "LAK": 19.4, "HSE06": 19.6, "semicore r²SCAN": 19.8}, "the 43 with 4 O": {"r²SCAN": 19.2, "LAK": 19.6, "HSE06": 19.8, "semicore r²SCAN": 19.9}, "the 5 with 5 O": {"r²SCAN": 17.9, "LAK": 18.3, "HSE06": 18.3, "semicore r²SCAN": 18.5}}}, "¹⁷O": {"columns": "the atom (and its neighbours), its shortest and longest bonds in Å, C_Q in MHz in r²SCAN, LAK, HSE06 and semicore r²SCAN, and η in r²SCAN", "rows": ["72 (InZn2) 1.92 2.13 4.27 3.90 4.54 4.28 0.70", "73 (InZn3) 1.96 2.09 -2.85 -2.68 -2.97 -2.84 0.64", "74 (InZn3) 1.96 2.17 -2.39 -2.29 -2.56 -2.39 0.94", "75 (Zn4) 1.93 1.97 -2.51 -2.43 -2.56 -2.49 0.88", "76 (In2Zn2) 1.97 2.25 -2.42 -2.25 -2.55 -2.41 0.86", "77 (In3Zn) 2.05 2.27 1.93 1.85 2.06 1.93 0.84", "78 (Zn4) 1.91 2.06 1.75 1.64 1.83 1.73 0.41", "79 (InZn3) 1.95 2.21 -1.90 -1.81 -1.94 -1.88 0.46", "80 (In2Zn2) 2.00 2.20 2.37 2.25 2.47 2.36 0.56", "81 (GaZn2) 1.83 1.98 4.74 4.40 4.96 4.74 0.15", "82 (GaZn2) 1.82 1.98 4.74 4.41 4.92 4.73 0.12", "83 (In2Zn2) 1.92 2.20 1.22 1.13 1.28 1.21 0.12", "84 (InGaZn) 1.88 2.16 2.83 2.69 2.88 2.84 0.72", "85 (InGaZn) 1.84 2.01 5.06 -4.65 5.33 5.07 0.97", "86 (In2Zn2) 1.93 2.52 2.17 2.01 2.31 2.17 0.28", "87 (GaZn3) 1.88 2.05 2.72 2.64 2.79 2.72 0.85", "88 (InZn3) 1.96 2.11 3.16 3.04 3.26 3.16 0.62", "89 (In2Zn2) 1.99 2.40 -2.45 -2.33 -2.57 -2.42 0.11", "90 (InZn3) 1.98 2.16 -1.98 -1.86 -2.10 -1.98 0.54", "91 (Zn4) 1.89 2.41 2.01 1.96 2.05 2.00 0.37", "92 (GaZn2) 1.81 1.93 5.30 4.92 5.50 5.31 0.58", "93 (Zn4) 1.91 1.98 -3.03 -2.92 -3.10 -3.02 0.23", "94 (Ga2Zn2) 1.84 2.25 -3.85 -3.74 -3.99 -3.86 0.67", "95 (InGaZn) 1.84 2.11 4.02 3.82 4.17 4.02 0.31", "96 (Zn4) 1.94 1.99 -2.02 -1.95 -2.07 -2.01 0.94", "97 (GaZn3) 1.84 2.09 -1.85 -1.82 -1.92 -1.86 0.71", "98 (In2Zn) 1.86 2.10 5.22 4.81 5.51 5.21 0.39", "99 (InGaZn2) 1.90 2.25 3.01 2.86 3.11 3.01 0.73", "100 (InZn3) 1.95 2.48 -1.78 -1.80 -1.77 -1.77 0.42", "101 (InGaZn2) 1.90 2.17 3.64 3.43 3.80 3.63 0.30", "102 (Zn4) 1.92 1.99 1.72 1.62 1.77 1.70 0.76", "103 (GaZn3) 1.87 2.07 -2.65 -2.53 -2.81 -2.68 0.48", "104 (InGaZn2) 1.86 2.40 -3.30 -3.13 -3.45 -3.31 0.57", "105 (InZn3) 1.95 2.13 -3.46 -3.29 -3.64 -3.43 0.41", "106 (GaZn2) 1.84 2.00 4.97 4.60 5.17 4.97 0.34", "107 (In2Zn2) 1.92 2.21 1.97 1.93 2.02 1.96 0.59", "108 (InZn2) 1.92 2.07 -2.83 2.58 -3.07 -2.82 0.98", "109 (InZn3) 1.89 2.23 -2.22 -2.06 -2.25 -2.21 0.78", "110 (In2Zn2) 2.02 2.19 -2.63 -2.61 2.80 2.60 0.98", "111 (InZn3) 1.97 2.14 -2.10 -2.06 -2.20 -2.10 0.43", "112 (InGa2Zn) 1.91 2.28 2.49 2.28 2.68 2.50 0.69", "113 (InZn3) 1.99 2.21 -2.73 -2.57 -2.92 -2.73 0.65", "114 (InGaZn) 1.82 2.10 5.64 5.25 5.88 5.64 0.86", "115 (InGaZn) 1.84 2.20 3.75 3.42 3.98 3.76 0.37", "116 (GaZn2) 1.81 1.91 4.84 4.53 5.01 4.84 0.73", "117 (Zn4) 1.93 1.99 1.17 1.12 1.18 1.16 0.57", "118 (In2Zn2) 1.97 2.48 1.80 1.66 1.90 1.78 0.51", "119 (InGaZn2) 1.88 2.35 3.01 2.94 -3.10 3.01 0.94", "120 (Ga2Zn) 1.87 2.02 4.49 4.29 4.63 4.49 0.69", "121 (GaZn3) 1.90 2.10 -2.01 -1.94 -2.11 -2.03 0.42", "122 (GaZn3) 1.93 2.07 1.67 1.57 1.77 1.68 0.58", "123 (InGa2) 1.83 2.18 4.27 3.99 4.47 4.29 0.31", "124 (Zn3) 1.89 1.95 4.65 4.48 4.74 4.65 0.72", "125 (GaZn3) 1.89 2.00 -2.34 -2.31 -2.37 -2.35 0.22", "126 (GaZn2) 1.85 1.91 4.77 4.38 4.98 4.77 0.62", "127 (InGaZn2) 1.87 2.52 1.42 1.30 1.49 1.41 0.88", "128 (InZn2) 1.92 2.05 -4.74 -4.35 -5.03 -4.73 0.92", "129 (In2GaZn) 1.84 2.17 -2.24 -2.17 -2.27 -2.24 0.18", "130 (Zn4) 1.95 2.02 1.94 1.89 1.97 1.93 0.15", "131 (GaZn3) 1.85 2.08 2.90 2.78 2.94 2.91 0.35", "132 (InGa2Zn) 1.86 2.17 -2.30 -2.14 -2.44 -2.32 0.48", "133 (Zn4) 1.88 2.02 2.60 2.40 2.66 2.58 0.65", "134 (Zn4) 1.95 2.05 2.22 2.00 2.33 2.21 0.81", "135 (Ga2Zn2) 1.91 2.10 1.64 1.56 1.75 1.64 0.38", "136 (In2Zn2) 2.00 2.37 2.77 2.62 2.94 2.77 0.47", "137 (Zn3) 1.94 1.95 2.10 -2.00 2.17 2.10 0.97", "138 (GaZn3) 1.83 2.46 4.26 4.03 4.41 4.26 0.30", "139 (In2Zn2) 2.02 2.23 -3.27 -3.16 -3.38 -3.25 0.56", "140 (GaZn2) 1.83 1.93 3.54 3.25 3.68 3.54 0.47", "141 (InGaZn2) 1.85 2.09 2.30 2.19 2.42 2.29 0.53", "142 (InGaZn2) 1.98 2.22 1.65 1.60 1.69 1.66 0.70", "143 (InGa2Zn) 1.87 2.25 2.03 1.88 2.19 2.05 0.84", "144 (In2Zn2) 1.97 2.27 -2.27 -2.10 -2.41 -2.25 0.34", "145 (GaZn3) 1.84 2.48 3.35 3.12 3.48 3.35 0.91", "146 (Ga2Zn) 1.84 2.03 5.77 5.33 5.98 5.78 0.04", "147 (Zn4) 1.93 2.05 3.61 3.38 3.78 3.59 0.42", "148 (GaZn2) 1.85 1.99 3.44 3.25 3.52 3.44 0.95", "149 (InGaZn2) 2.00 2.15 2.25 2.13 2.36 2.25 0.67", "150 (InZn3) 1.90 2.06 1.83 1.73 1.91 1.81 0.46", "151 (InGaZn2) 1.87 2.28 1.54 1.49 1.53 1.51 0.62", "152 (GaZn2) 1.82 1.96 4.39 4.07 4.60 4.39 0.54", "153 (InGaZn) 1.83 2.09 5.44 5.03 5.68 5.44 0.43", "154 (GaZn2) 1.79 1.95 4.80 4.56 4.92 4.80 0.63", "155 (InZn3) 1.91 2.10 3.54 3.36 3.67 3.53 0.51"], "mean_size_of_C_Q_MHz": {"all": {"r²SCAN": 3.01, "LAK": 2.84, "HSE06": 3.14, "semicore r²SCAN": 3.01}, "the 25 with 3 metals": {"r²SCAN": 4.43, "LAK": 4.12, "HSE06": 4.61, "semicore r²SCAN": 4.43}, "the 59 with 4 metals": {"r²SCAN": 2.41, "LAK": 2.29, "HSE06": 2.51, "semicore r²SCAN": 2.41}}}, "run_times": ["r²SCAN ground state, with core levels and field gradients, in VASP (156 atoms): 728 s on 16 vCPUs (Intel Xeon).", "LAK ground state, with core levels and field gradients, in VASP (156 atoms): 534 s on 16 vCPUs (Intel Xeon).", "HSE06 ground state, with core levels and field gradients, in VASP (156 atoms): 3,001 s on 16 vCPUs (Intel Xeon).", "semicore r²SCAN ground state, with core levels and field gradients, in VASP (156 atoms): 2,668 s on 16 vCPUs (AMD EPYC)."]}